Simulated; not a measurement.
{"formula": "Na2AgCrCl6", "space_group": "P2_1/c", "property": "magnetic ordering temperature, exchange couplings and magnons", "method": {"name": "r²SCAN+U (U = 1 eV on Cr) fit to collinear orders' energies, with a classical Monte Carlo", "program": "The DFT code and UppASD 6.0.2", "known_error": "On oxides and fluorides with a U it was mostly too low, and came within a quarter of the measured ordering temperature for 7 of 9 in our first test but only 1 of 11 in a second, where it gave 0.1 to 2 times the measured one, and it was far too high for a ferromagnetic iodide."}, "notes": ["These values belong to the calculated collinear order, which may well not be the real one, and another order would have others.", "The couplings are from the energies of collinear orders, with the relaxed crystal held. 13 runs were made, in cells of up to 40 atoms. The k-meshes have 12 to 24 points.", "The Curie–Weiss temperature is much rougher than an ordering temperature, and can have the wrong sign where couplings compete.", "With the same couplings, quantum spins S would have mean-field and Curie–Weiss temperatures (S + 1)/S times as large as these classical ones.", "With a U the couplings and magnons may still be too strong. Classical spins order too low, which can hide that in the temperature.", "The remaining notes are on the crystal's structure and ground state.", "In our tests on five chlorides and bromides, the gap in r²SCAN with a U was up to 1.5 eV too narrow.", "r²SCAN+U can choose the wrong magnetic order, or give one to a crystal that really has none."], "caution": "Some of these results are doubtful; see the notes after them.", "structure": {"cell": {"a": 6.539, "b": 6.98, "c": 11.575, "beta": 123.84}, "sites": [["Na", "4e", 0.2141, 0.0898, 0.7479], ["Ag", "2a", 0, 0, 0], ["Cr", "2d", 0.5, 0, 0.5], ["Cl", "4e", 0.1426, 0.1747, 0.4383], ["Cl", "4e", 0.2706, 0.7101, 0.4337], ["Cl", "4e", 0.4002, 0.041, 0.2703]], "relaxed_in": "r²SCAN+U (U = 1 eV on Cr)", "starting_structure": "a calculated one from the Alexandria database"}, "values": {"curie_temperature_K": null}, "ground_state": {"method": "r²SCAN+U", "program": "dft", "energy_above_hull_meV_per_atom": 9, "magnetic_order": "ferromagnetic", "kind_of_order_is_decided_in_this_method": false}, "notes_on_the_results": {"notes": ["The fit is too poor for any of the figures below to be given as a value. Such a misfit comes from couplings of more than two spins, from orbitals that are filled differently in different orders, or from longer couplings than could be fitted.", "They are fitted to E = −Σ J e·e over pairs of unit vectors, so a positive J favours parallel spins. There are 4 couplings, out to 7.0 Å, which take in those of longer bonds. Of the couplings, 2 are too small to tell from none, and taken as none. The fit misses the energies by 0.20 meV per spin, where those energies span 1.8 meV per spin. The spins are Cr 3.0 μB, by the orders' net moments.", "The chief couplings in meV, each with the first atom's number of such neighbours: Cr–Cr +0.12 (4 at 6.76 Å), +0.26 (4 at 6.80 Å).", "All of one atom's couplings add up to: Cr +1.54 meV.", "In the model this order is stable against every small turn, so no spiral, canting or other order lies lower.", "In a classical Monte Carlo (UppASD) it orders at 4.5 K, against 6.0 K in mean field. The Curie–Weiss temperature is +6.0 K for these classical spins.", "Magnons, by UppASD's linear spin-wave theory without anisotropy: their band is 2.1 meV wide, and the stiffness D of ħω = Dq² is 7.1 meV Å², the geometric mean of three principal values that run from 4.3 to 13. That is an exchange stiffness A of 0.04 pJ/m.", "The remaining notes are on the crystal's structure and ground state.", "The magnetic order is undecided, since the lowest states are too close to rank with confidence.", "The gap depends on the order: in r²SCAN+U and on the same k-points, another state, with opposed spins and no net moment, has a gap that is 0.09 eV wider."]}, "run_times": {"this_property": ["r²SCAN+U single point, 12 runs (spin-polarised): from 16 s (20 atoms, 24 k-points) to 38 s (40 atoms, 18 k-points) on 16 vCPUs (Intel Xeon), summing to 5.1 min.", "r²SCAN+U single point (20 atoms, 24 k-points, spin-polarised): 42 s on 4 vCPUs (Intel Xeon).", "UppASD, classical Heisenberg Monte Carlo temperature scan with the model's ground state and spin waves (2 spins and 8 couplings per cell, supercells of some thousands of spins): 17 s on 16 vCPUs (Intel Xeon).", "Together these used 88 vCPU-minutes."]}}